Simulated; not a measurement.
{"formula": "Ba3Ta6Si4O26", "space_group": "P-62m", "property": "refractive index and optical absorption", "method": {"name": "r²SCAN by independent particles, moved to HSE06's gap, without excitons, local fields, phonons or spin–orbit coupling", "program": "dft", "known_error": "In our tests on 54 crystals with direct gaps over 1.2 eV, it missed the refractive index measured below the gap by 3% on average, while Abbe numbers were about a quarter too high, and absorption near the edge was often only half the measured."}, "notes": ["The onsets share the error of HSE06's gap. In our tests on 35 oxides of early transition metals to which it gave over 4 eV, HSE06's gap was always wider than the measured one, mostly an edge of absorption, by 1.0 eV on average.", "The remaining notes are on the crystal's structure and ground state.", "In a wide-gap oxide of Ti, V, Nb, Ta, Mo or W, the gap in r²SCAN is typically 0 to 15% below the measured edge of absorption, by our tests."], "values": {"refractive_index_at_long_wavelengths": 1.91, "electronic_permittivity": 3.63, "refractive_index_at_589_nm": 1.95, "refractive_index_at_589_nm_by_polarisation": {"across c": 1.91, "along c": 2.01}, "birefringence_at_long_wavelengths": 0.087, "birefringence_at_589_nm": 0.1, "abbe_number": 32, "onset_of_direct_absorption_at_1_per_μm_eV": 5.15, "onset_above_band_gap_eV": 0.49, "onset_of_direct_absorption_at_10_per_μm_eV": 5.42, "direct_absorption_at_589_nm_per_μm": 0, "efficiency_of_an_ideal_solar_cell_0.5_μm_thick_by_direct_absorption_percent": 0.0}, "structure": {"cell": {"a": 9.034, "c": 7.737}, "sites": [["Ba", "3f", 0.3972, 0, 0], ["Ta", "6i", 0.7618, 0, 0.256], ["Si", "4h", "1/3", "2/3", 0.2933], ["O", "2d", "1/3", "2/3", 0.5], ["O", "3f", 0.773, 0, 0], ["O", "3g", 0.7197, 0, 0.5], ["O", "6i", 0.1786, 0, 0.2676], ["O", "12l", 0.1826, 0.6948, 0.2151]], "relaxed_in": "r²SCAN", "starting_structure": "a measured one from the Crystallography Open Database"}, "ground_state": {"method": "r²SCAN", "program": "dft", "energy_above_hull_meV_per_atom": 0, "magnetic_order": "none"}, "notes_on_the_results": {"notes": ["Every transition is moved up by 1.02 eV, which makes the least direct gap 4.65 eV, as in HSE06. That is also its band gap.", "The transition across r²SCAN's least direct gap, at Γ, is forbidden or nearly so: its Kane energy 2|p|²/m is under 0.01 eV. The first transition at that point whose mean Kane energy is 1 eV or more lies 0.75 eV higher.", "Direct absorption that is under 1 per μm, but can still matter in a thick piece, begins at the least direct gap of 4.65 eV.", "Some polarisation reaches 1 per μm at 4.94 eV, and at 5.35 eV all of them do, a spread of 0.41 eV. By axis, it is first reached at 5.35 eV across c and 4.94 eV along c. In between, the strongest absorption falls back to 1.9 per μm, at 5.08 eV.", "Up to 12 eV, the mean ε₂, smoothed, has peaks of 5.0 at 6.5 eV, 6.0 at 7.2 eV and 3.9 at 10.7 eV."]}, "run_times": {"this_property": ["HSE06 single point (39 atoms, 12 k-points): 32 s on 16 vCPUs (AMD EPYC).", "r²SCAN single point with independent-particle optics, 2 runs (39 atoms, 36 k-points): 3.3 min (1 k-point for the optics, 112 empty bands) and 25 min (162 empty bands) on 4 vCPUs.", "Together these used 2.0 vCPU-hours."]}}